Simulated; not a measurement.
{"material": "amorphous Si₇₀Al₂₂Zr₈ oxynitride with 44% N", "nominal_atomic_percent": {"Al": 8.63, "N": 26.74, "O": 34.03, "Si": 27.46, "Zr": 3.14}, "how_its_cells_were_made": "The learned potential PET-MAD-S 1.6 cooled 6 melts of about 99 atoms (starting temperature 3800 to 4200 K) at 83 to 92 K/ps, with its pressure corrected to DFT's, to 45% of their starting temperature, and then to 300 K in a few ps. VASP, in r²SCAN+rVV10 without spin, then relaxed each glass's atoms and volume at 0 K. Springs kept the hot anions from pairing. So fast a quench leaves more disorder than a real glass has, and the composition may really crystallise or unmix.", "cell": "Number 1 of 6. One cell's values scatter about the glass's.", "atoms_in_the_cell": {"Al": 9, "N": 27, "O": 35, "Si": 28, "Zr": 3}, "structure": {"method": "A learned potential's quench, last relaxed in r²SCAN+rVV10 by our DFT code.", "cubic_cell_side_angstrom": 10.652, "positions_angstrom": {"Al": [[6.13, 5.16, 4.66], [6.99, 10.52, 8.4], [0.49, 3.91, 7.95], [0.12, 8.15, 4.73], [2.79, 4.09, 4.85], [9.01, 1.79, 9.0], [4.94, 7.71, 3.44], [8.82, 5.35, 6.28], [0.03, 8.23, 2.01]], "N": [[7.76, 9.33, 9.59], [6.24, 0.86, 3.85], [7.18, 1.62, 8.69], [1.35, 7.07, 1.53], [2.53, 0.79, 3.18], [6.28, 10.25, 6.69], [4.67, 8.28, 5.11], [5.26, 4.97, 0.8], [10.52, 4.23, 1.36], [3.61, 7.32, 10.36], [3.91, 8.46, 7.44], [0.97, 5.66, 7.85], [1.17, 4.51, 5.53], [6.93, 2.61, 1.59], [6.12, 4.16, 8.16], [9.07, 1.04, 10.62], [0.27, 1.63, 5.34], [1.77, 7.4, 5.54], [4.21, 2.89, 2.29], [9.9, 7.33, 3.35], [7.97, 4.52, 10.33], [9.96, 6.8, 6.04], [3.17, 9.17, 1.88], [0.13, 5.79, 10.25], [1.47, 2.96, 3.24], [4.31, 1.99, 8.2], [7.79, 10.53, 1.73]], "O": [[8.29, 5.76, 7.9], [9.72, 3.79, 4.03], [2.87, 2.22, 5.49], [9.56, 1.91, 2.39], [7.53, 8.89, 4.03], [10.02, 9.56, 5.87], [1.72, 2.64, 7.94], [9.67, 3.76, 6.67], [6.11, 2.26, 6.25], [6.33, 6.61, 9.6], [10.0, 9.13, 0.7], [4.71, 0.58, 0.76], [3.96, 6.76, 2.24], [5.47, 8.89, 0.04], [6.06, 3.57, 4.0], [0.85, 9.26, 3.29], [2.19, 1.93, 0.62], [1.58, 8.02, 8.91], [7.84, 5.07, 2.17], [6.04, 6.44, 3.5], [6.79, 7.81, 7.11], [7.81, 5.53, 4.96], [3.75, 4.93, 3.74], [10.02, 3.35, 9.26], [2.62, 9.75, 4.97], [8.33, 0.95, 5.5], [3.11, 9.94, 9.57], [9.8, 7.75, 8.68], [3.64, 4.08, 6.65], [4.11, 5.57, 8.71], [5.31, 5.75, 6.1], [9.72, 0.8, 7.71], [2.56, 4.76, 1.2], [7.58, 7.63, 1.12], [5.56, 9.24, 2.55]], "Si": [[1.7, 1.62, 4.41], [4.7, 9.69, 1.23], [1.06, 5.49, 1.03], [10.55, 3.38, 5.33], [6.68, 0.89, 5.55], [0.92, 6.11, 6.22], [2.68, 2.17, 2.15], [2.38, 9.81, 3.31], [3.12, 2.58, 7.16], [3.99, 4.72, 2.09], [8.75, 10.05, 0.3], [2.91, 7.56, 1.29], [5.51, 8.66, 6.54], [6.89, 8.11, 10.44], [10.45, 3.22, 2.69], [9.77, 0.54, 6.11], [9.71, 4.48, 10.49], [0.47, 6.84, 8.95], [8.28, 1.51, 1.43], [4.72, 6.04, 10.16], [7.25, 5.18, 8.95], [3.13, 8.38, 5.83], [4.83, 4.99, 7.38], [6.0, 2.45, 7.88], [3.13, 8.39, 9.0], [6.95, 4.3, 1.11], [6.95, 10.06, 3.12], [5.81, 2.39, 2.96]], "Zr": [[8.03, 6.86, 3.05], [8.81, 8.13, 7.1], [3.45, 1.13, 9.98]]}}, "density": {"method": "The volume that VASP's r²SCAN+rVV10 gave after the learned potential's quench.", "known_error": "It was 4% from the measured density (root mean square) in 45 oxide glasses and dense films.", "g_per_cm3": 3.08}, "thermal_conductivity": {"method": "Calculated by the harmonic theory of Allen and Feldman, in r²SCAN+rVV10 without spin, by our plane-wave PAW DFT code. That relaxed the cell's atoms again at its volume, to 0.003 eV/Å, and found its force constants by perturbation theory, at 500 eV and Γ. They were interpolated to 4×4×4 wavevectors, with the long-ranged forces of the Born charges. A mode's diffusivity sums its couplings to the others by the heat flux, and we gave that sum's delta function a Gaussian's standard deviation of 1.6 meV, which is four spacings of the lower half of the modes. The modes have Bose–Einstein statistics, and the structure is frozen at every temperature. Anharmonicity, the long free paths of sound waves, any electrons' heat and a film's interfaces are left out.", "known_error": "It usually reads low, and it failed its check on films. For about 55 bulk oxide glasses at room temperature, it gave a median 0.8 of the measured value, and 0.65 to 1.1 for eight in ten. About a quarter of those were measured as diffusivities, which we multiplied by our own heat capacities. For 19 oxide and nitride films the median was 0.8 too, but that range was 0.5 to 1.6, and it predicted the changes between one laboratory's films no better than assuming none. In–Zn and In–Ga–Zn oxides read 0.45 to 0.75, and no oxide of Hf or Zr could be checked. Other temperatures are nearly unchecked, and the cold values can be much lower still, as Si₃N₄'s was at 100 K.", "at_300_k_w_per_m_k": 1.14, "along_x_y_and_z_at_300_k_w_per_m_k": [1.15, 1.07, 1.19], "by_temperature_w_per_m_k": {"100 K": 0.457, "150 K": 0.703, "200 K": 0.89, "250 K": 1.03, "300 K": 1.14, "400 K": 1.28, "500 K": 1.37, "600 K": 1.42}}, "dielectric_response": {"method": "Perturbation theory in r²SCAN+rVV10 by our DFT code, on a shifted 2×2×2 mesh, with the ions' part from the harmonic modes at Γ. One soft mode can dominate that part in a cell.", "known_error": "These weren't themselves checked against measurements. In 356 oxide cells both constants were a median 2% above those of a method in VASP, whose static constant erred by about 25% against measured oxides. That one was 1.6 to 1.8 times too high for five of nine films with much La or Zr, and only 0.4 to 0.6 of the four highest measured constants, those of Nb₂O₅, SrTa₂O₆, LaLuO₃ and a bismuth borate.", "electronic_dielectric_constant": 3.39, "static_dielectric_constant": 9.06, "mean_born_charges_e": {"Al": 2.79, "N": -2.29, "O": -1.97, "Si": 3.3, "Zr": 4.45}}, "run_times": ["r²SCAN+rVV10 relaxation, perturbation theory with a field and Allen–Feldman sums in our DFT code (102 atoms): 421 s on 16 vCPUs (AMD EPYC)."]}